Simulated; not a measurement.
{"material": "amorphous Al₂Hf₂O₇ on GaSb", "family": "amorphous insulators on silicon, germanium and other cubic channels", "design": {"channel": "GaSb", "host": "Hf", "guest": "Al", "share": 0.5, "nitrogen": 0}, "what": "band alignment of amorphous Al₂Hf₂O₇ and GaSb(001), as the mean of 10 stacks", "method": "A stack is periodic, with two abrupt interfaces on GaSb(001), and has no native oxide, interlayer, hydrogen or fixed charge. Both of the channel's faces end in Ga. The insulator has just enough extra anions to take the electrons of the faces' cut bonds. The insulator was melted and quenched between the faces by the learned potential PET-MAD, with every mass set to 25 u, under restraints that keep the channel whole, its back bonds free of anions, the anions apart and the film unpolarised. Then r²SCAN relaxed it for up to about eight steps at one k-point, with the channel's inner planes held, and lined up the two sides by the potentials at their atoms. The insulator's edges are medians over 6 cells of the glass alone, which PET-MAD quenched and r²SCAN relaxed. They are from PBE0 with 1/ε∞ of exact exchange, in one snapshot of PET-MAD's zero-point and 300 K vibrations. The channel's edges are HSE06's at r²SCAN's lattice, with the valence edge raised as spin–orbit coupling raises r²SCAN's. The code is our DFT code, but for the channel's lattice and spin–orbit shift and the glass's ε∞, which are VASP's. The optical permittivity is from r²SCAN in VASP.", "check_against_measurements": {"summary": "This method failed its check, against internal photoemission from one group on 12 channels and photoemission from seven groups on silicon. Between channels, a change in the insulator's conduction edge over the channel's valence edge was 0.68 eV off (root mean square), where 0.5 was allowed and predicting no change gives 0.70. A change of insulator was 0.69 eV off for electrons, against 0.64, and 0.87 for holes, against 0.92. Without silica, both were about twice as far off as predicting no change. Against internal photoemission, the conduction edges of insulators other than silica lay 0.5 eV too low on silicon, on average, and 0.5 eV too high on germanium. Barriers for holes were 0.7 eV too high on average, and Al₂O₃'s and HfO₂'s on silicon 0.9 to 2.3 eV too high. Nine of the alloy channels weren't compared, SiGe among them. The channel's gap, which the barrier for electrons subtracts, is unchecked, as are the density, the permittivity and the bonds.", "properties": {}}, "caveats": ["The potential feels no long-range field, and it sets where the ions near the interface end up, and so the interface's dipole. Melting eight pairs again in r²SCAN moved their mean barriers by up to 0.7 eV, and the standard errors leave that out.", "A stack has a gap if r²SCAN gives it over 0.3 eV at its one k-point. The others are averaged in, and the mean is unsound if they are the majority.", "By our own rule, a cell is partly crystallised if its cations' strongest Bragg peak is over half a perfect crystal's. Glassy ones have 0.15 to 0.4 of it, and some lie between.", "The hybrid's gaps of these glasses can miss those of real films by about 2 eV either way. Silica's is 9.9 eV against a measured 8.9 (Afanas'ev and Stesmans, 2000)."], "against_photoemission": "This very pair wasn't compared. In the check's Al₂O₃ on GaSb, the insulator's conduction edge over the channel's valence edge is within 0.1 eV of one group's measured value, and the barrier for holes is 1.14 eV above what follows from that group's gap of the insulator. This design may miss by another amount.", "percent_of_stacks_with_a_gap": 90.0, "channel_gap_ev": 0.516, "values": {"electron_barrier_ev": 2.599, "hole_barrier_ev": 3.527, "insulator_gap_ev": 6.642, "density_g_cm3": 6.537, "optical_permittivity": 3.517}, "standard_errors_of_sampling": {"electron_barrier_ev": 0.081, "hole_barrier_ev": 0.087, "insulator_gap_ev": 0.091, "density_g_cm3": 0.043, "optical_permittivity": 0.029}, "standard_deviation_between_stacks_ev": 0.218, "with_the_glass_edges_from": {"r2scan": {"electron_barrier_ev": 1.947, "hole_barrier_ev": 2.278}, "hse06": {"electron_barrier_ev": 2.255, "hole_barrier_ev": 3.045}, "dielectric_dependent_pbe0_at_rest": {"electron_barrier_ev": 2.705, "hole_barrier_ev": 3.656}}, "partly_crystallised_but_counted_with_the_rest": {"stacks": "0 of 10", "cells_of_the_glass": "0 of 6"}, "definitions": "The barrier for holes is the channel's valence edge less the insulator's, and that for electrons is the insulator's conduction edge less the channel's. By our own rule, the glass's valence edge passes over one filled level for every 20 anions, which in oxides usually puts it 0.2 to 0.7 eV under the highest, and with nitrogen can put it further. Its conduction edge passes over up to as many empty levels that are spread over fewer than ten atoms.", "run_times": ["r²SCAN and HSE06 on the channel's crystal in our DFT code (8 atoms): 64 s on 16 vCPUs (AMD EPYC).", "melt, quench and vibrations of the glass with PET-MAD, 6 runs (110 atoms): 1,183 to 3,055 s each on 4 vCPUs (AMD EPYC, Intel Xeon).", "r²SCAN relaxation of the glass in our DFT code, 6 runs (110 atoms): 103 to 421 s each on 16 vCPUs (AMD EPYC, Intel Xeon).", "levels of the glass in our DFT code, once with HSE06 and twice with dielectric-dependent PBE0, 6 runs (110 atoms): 289 to 497 s each on 16 vCPUs (AMD EPYC).", "melt and quench of the insulator on the channel with PET-MAD, 10 runs (265 atoms): 516 to 1,347 s each on 16 vCPUs (AMD EPYC, Intel Xeon).", "r²SCAN relaxation of the stack in our DFT code, 10 runs (265 atoms): 370 to 1,816 s each on 16 vCPUs (AMD EPYC, Intel Xeon)."]}